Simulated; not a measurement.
{"formula": "Co2TiO4", "space_group": "Imma", "property": "dielectric response", "method": {"name": "r²SCAN+U (U = 2.3 eV on Co and 1.4 eV on Ti) finite displacements for the vibrations and the Born charges, by forces and Berry phases, and HSE06 perturbation theory for the electronic permittivity, at 0 K, in its magnetic order", "program": "dft", "known_error": "In our tests of this method on magnetic insulators in which HSE06 gave a value, most of them with a U, the electronic permittivity was typically 5% from the measured one (12 crystals, whose mean errors reached 10%), and the static one typically 7% (15, many measured at room temperature, whose mean errors reached 21%)."}, "notes": ["Perturbation theory here doesn't take r²SCAN with spin, so the electronic permittivity is HSE06's, on the same structure.", "The indices and the reflectance, at normal incidence, hold well below the gap and above the vibrations, and the polarisability is by Clausius and Mossotti's relation. A single permittivity is a mean over directions, and the single index and the reflectance follow from the mean electronic permittivity. The principal indices are listed lowest first, and the birefringence is their spread.", "Tensors have x along a and y in the plane of a and b, and a Born tensor is that of the atom at its site's listed position, with a row for each direction of the field. An element's sites are numbered in the structure's order.", "The listed frequencies are harmonic, at Γ and transverse, with each degenerate set given once. Stability away from Γ wasn't calculated.", "The remaining notes are on the crystal's structure and ground state.", "In our tests on oxides, the gap in r²SCAN with a U missed measured ones by 0.5 eV on average, and was about as often too wide as too narrow.", "r²SCAN+U can choose the wrong magnetic order, or give one to a crystal that really has none."], "caution": "Some of these results are doubtful; see the notes after them.", "values": {"static_permittivity": 64.7, "electronic_permittivity": 4.89, "ionic_permittivity": 59.8, "refractive_index": 2.21, "principal_refractive_indices": [2.114, 2.257, 2.259], "birefringence": 0.145, "reflectance_below_the_gap": 0.142, "electronic_polarisability_Å3_per_formula_unit": 10.2, "static_permittivity_tensor": [[12.9, 0, 0], [0, 164, 0], [0, 0, 16.9]], "electronic_permittivity_tensor": [[4.47, 0, 0], [0, 5.09, 0], [0, 0, 5.1]], "born_charges_e": [{"site": "Co1", "mean": 1.97, "tensor": [[2.24, 0, 0.49], [0, 1.94, 0], [0.84, 0, 1.73]]}, {"site": "Co2", "mean": 2.41, "tensor": [[2.54, 0, 0], [0, 2.19, 0], [0, 0, 2.51]]}, {"site": "Ti", "mean": 5.49, "tensor": [[3.91, 0, 0], [0, 6.65, 0.3], [0, 0.11, 5.91]]}, {"site": "O1", "mean": -2.36, "tensor": [[-1.71, 0, 0], [0, -2.22, 0.25], [0, -0.02, -3.16]]}, {"site": "O2", "mean": -2.57, "tensor": [[-2.64, 0, 0.15], [0, -3.16, 0], [0.39, 0, -1.92]]}], "infrared_active_frequencies_cm-1": [64, 124, 147, 152, 186, 196, 262, 290, 324, 332, 358, 387, 390, 393, 454, 474, 494, 521, 545, 632], "permittivity_that_each_adds": [47.1, 0.14, 0.09, 0.38, 0.34, 0.09, 5.52, 0.66, 1.52, 0.03, 0.18, 0.68, 0.18, 1.25, 0.02, 0.18, 0.77, 0.47, 0.11, 0.07], "other_optical_frequencies_cm-1": [79, 172, 188, 188, 188, 290, 302, 339, 346, 354, 391, 453, 459, 485, 498, 528, 571, 633, 680], "highest_polar_longitudinal_frequency_cm-1": 736}, "measured": ["Measured on Ti(CoO2)2 (alloy, Fd-3m): highest zone-centre phonon 701.8 cm⁻¹ (Raman)."], "structure": {"cell": {"a": 5.912, "b": 5.987, "c": 8.576}, "sites": [["Co", "4c", 0.25, 0.25, 0.25], ["Co", "4e", 0, 0.25, 0.6365], ["Ti", "4a", 0, 0, 0], ["O", "8h", 0, 0.012, 0.2269], ["O", "8i", 0.2228, 0.25, 0.9991]], "relaxed_in": "r²SCAN+U (U = 2.3 eV on Co and 1.4 eV on Ti)", "starting_structure": "a calculated one from the Materials Project"}, "ground_state": {"method": "r²SCAN+U", "program": "dft", "energy_above_hull_meV_per_atom": 15, "magnetic_order": "ferrimagnetic"}, "notes_on_the_results": {"notes": ["Of the 59.8 that the ions add to the mean permittivity, 47.1 comes from the vibration at 64 cm⁻¹ (kinetic energy 78% Ti and 16% Co) and 5.52 from that at 262 cm⁻¹ (80% O and 18% Co). The polar vibrations' mean frequency, weighted by what each adds and taken over inverse squares, is 71 cm⁻¹.", "The lowest optical vibration's kinetic energy is 78% Ti and 16% Co, and the highest one's 100% O.", "Where the gap without exact exchange is narrow or closed, as it is here, HSE06's electronic permittivity can be far off.", "The structure's symmetry forbids piezoelectricity.", "For comparison, the crystal was relaxed again and calculated wholly in PBEsol, with a U of 3.32 eV on Co. Its volume there is 1.9% smaller. Its gap on the k-mesh is then 0.77 eV. That gives a mean electronic permittivity of 6.52 and no firm static one, with the lowest vibration at 73i cm⁻¹. That relaxation, and any run in PBEsol with phonons or Berry phases, count in this record's times, but not in its values.", "The remaining notes are on the crystal's structure and ground state.", "The crystal lies 15 meV per atom above another structure of this formula, one built by analogy with a form of Mn₂TiO₄, in space group P4_322.", "In rougher runs, whose k-points may differ, another magnetic order lies only 0.8 meV per Co above the one that is given, and has a gap in r²SCAN+U that is about 0.4 eV wider."]}, "run_times": {"this_property": ["r²SCAN+U finite-difference Γ-point phonons with their ground state, 2 runs (14 atoms, spin-polarised): 6.0 min (144 k-points) and 17 min (576 k-points) on 16 vCPUs (AMD EPYC).", "r²SCAN+U single point with Berry-phase polarisation, 16 runs (14 atoms, 7×7×7 k-mesh, spin-polarised): 18 s to 2.4 min each on 16 vCPUs, summing to 14 min.", "HSE06 single point (14 atoms, 72 k-points, spin-polarised): 45 min on 16 vCPUs (AMD EPYC).", "HSE06 DFPT permittivity and Born charges with their ground state (14 atoms, 72 k-points, further k-points of its own for the field's response, spin-polarised): 7.5 min on 32 vCPUs (Intel Xeon).", "PBEsol+U single point, 6 runs (14 atoms, spin-polarised): from 5 s (48 k-points, light settings) to 21 s (384 k-points) on 4 vCPUs, summing to 65 s.", "PBEsol+U search for the lowest filling of the orbitals, 2 runs (14 atoms, 16 k-points, spin-polarised, light settings): 4 to 44 s each on 4 vCPUs (Intel Xeon).", "PBEsol+U relaxation (14 atoms, 5×5×5 k-mesh, spin-polarised, 5 steps): 11 s on 16 vCPUs (AMD EPYC).", "PBEsol+U single point with band energies (14 atoms, 245 k-points, bands at 155 k-points, spin-polarised): 19 s on 16 vCPUs (AMD EPYC).", "PBEsol+U single point with band energies, 2 runs (14 atoms, 245 k-points, spin-polarised): 14 s (bands at 15 k-points) and 17 s (bands at 17 k-points) on 4 vCPUs (Intel Xeon).", "PBEsol+U DFPT Γ-point phonons, permittivity and Born charges with their ground state (14 atoms, 144 k-points, 288-point k-mesh for the field's response in a reduced basis, spin-polarised): 10 min on 16 vCPUs (AMD EPYC).", "Together these used 29 vCPU-hours."]}}